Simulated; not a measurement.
{"formula": "La2SbS5", "space_group": "Pbam", "property": "relaxed structure and formation energy", "method": {"name": "r²SCAN", "program": "dft", "known_error": "On compounds other than oxides and halides in our tests, it missed measured formation enthalpies by 0.06 eV per atom and volumes by 1.6% on average. Its competing phases and elements may have used one too. Put on one zero, their energies agreed within 0.13 meV per atom in nine of ten, but about one magnetic run in fifty ended in another state."}, "notes": ["A learned potential took the relaxation's first steps, and DFT finished it. No distortion of lower symmetry was looked for, except any that an order of spins or orbitals brings, so the crystal may be unstable against one.", "The values with spin–orbit coupling rest on a further run, with no atom moved. All the others leave it out.", "The hull is built from a list of measured and predicted phases of these elements, in the same method. Most of those were relaxed by a learned potential and then loosely by DFT, which in a few left the potential's cell as it was.", "The states at the Fermi level are averaged over about 0.1 eV.", "A label such as S1 counts that element's sites, in the structure's order.", "The formation energy is relative to double hcp La, rhombohedral Sb and orthorhombic S₈.", "Our list of phases has no other structure of this formula, so none was compared."], "values": {"formation_energy_eV_per_atom": -1.679, "energy_above_hull_meV_per_atom": 10, "cohesive_energy_eV_per_atom": 4.83, "band_gap_eV": 0.0, "states_at_fermi_level_per_eV_per_atom": 0.19, "unenhanced_sommerfeld_coefficient_mJ_per_K2_per_mol_of_atoms": 0.45, "density_g_per_cm3": 5.05, "volume_Å3_per_atom": 23.01, "magnetic_order": "none", "formation_energy_with_spin_orbit_eV_per_atom": -1.675, "band_gap_with_spin_orbit_eV": 0.0, "states_at_fermi_level_with_spin_orbit_per_eV_per_atom": 0.19, "dimensions_of_bonding": 3, "is_polar": false, "nearest_neighbours_Å": {"Sb–S": 2.62, "La–S": 2.87}, "neighbours": {"La": "9 S at 2.87 to 3.32 Å", "Sb": "6 S (2 at 2.62 and 4 at 2.65 Å) [SbS₆ octahedron, angles 78 to 102°]", "S1": "4 La at 2.87 Å", "S2": "2 Sb at 2.65 Å (102° apart) and 3 La (1 at 3.14, 1 at 3.19 and 1 at 3.32 Å)", "S3": "1 Sb at 2.62 Å and 4 La at 3.04 Å"}, "lowest_mixture_of_other_formulas": [{"formula": "La10S19", "space_group": "P4_2/n", "share_of_atoms": 0.453, "formation_energy_eV_per_atom": -2.214, "structure_is_from": "the Materials Project"}, {"formula": "LaSb3S6", "space_group": "P2_1/m", "share_of_atoms": 0.417, "formation_energy_eV_per_atom": -0.859, "structure_is_from": "OQMD"}, {"formula": "La2S3", "space_group": "Pnma", "share_of_atoms": 0.13, "formation_energy_eV_per_atom": -2.517, "structure_is_from": "the Materials Project"}], "energy_above_that_mixture_meV_per_atom": 10}, "structure": {"cell": {"a": 7.82, "b": 11.429, "c": 4.12}, "sites": [["La", "4g", 0.0687, 0.3311, 0], ["Sb", "2b", 0, 0, 0.5], ["S", "2d", 0, 0.5, 0.5], ["S", "4g", 0.1883, 0.0692, 0], ["S", "4h", 0.1502, 0.7947, 0.5]], "relaxed_in": "r²SCAN", "before_relaxation": {"source": "a calculated one from the Alexandria database", "space_group": "Pbam", "cell": {"a": 7.794, "b": 11.453, "c": 4.128}, "sites": [["La", "4g", 0.0683, 0.3311, 0], ["Sb", "2b", 0, 0, 0.5], ["S", "2d", 0, 0.5, 0.5], ["S", "4g", 0.191, 0.0696, 0], ["S", "4h", 0.1515, 0.7936, 0.5]]}}, "notes_on_the_results": {"notes": ["Through its 9 S, La shares faces with 5 La, edges with 4 Sb, and corners with 8 La and 2 Sb. Through its 6 S, Sb shares edges with 8 La and 2 Sb, and corners with 4 La.", "The relaxed crystal is itself among the listed phases, one from Alexandria.", "No lower state came from starting with parallel spins.", "Its electrons could fill whole bands, but these overlap the next by at least 1.34 eV."]}, "run_times": {"relaxation_and_ground_state": ["The learned potential PET-MAD, first guess at the structure, which DFT may not use (16 atoms): 14 s on 4 vCPUs (AMD EPYC).", "r²SCAN single point, 2 runs (16 atoms): 17 s (108 k-points, light settings) and 22 s (30 k-points, spin-polarised) on 4 vCPUs (AMD EPYC).", "r²SCAN single point, 3 runs (16 atoms): from 10 s (108 k-points, spin-polarised, light settings) to 12 s (270 k-points) on 16 vCPUs (AMD EPYC), summing to 33 s.", "r²SCAN relaxation (16 atoms, 120 k-points, 7 steps): 21 s on 16 vCPUs (AMD EPYC).", "r²SCAN single point with band energies (16 atoms, 120 k-points, bands at 126 k-points): 25 s on 16 vCPUs (AMD EPYC).", "r²SCAN single point with density of states (16 atoms, 72 k-points, 576-point k-mesh for the density of states): 17 s on 16 vCPUs (AMD EPYC).", "r²SCAN+SOC single point with density of states (16 atoms, 72 k-points, 576-point k-mesh for the density of states): 73 s on 16 vCPUs (AMD EPYC).", "Together these used 49 vCPU-minutes."]}}